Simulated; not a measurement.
{"formula": "SrCaIn4O8", "space_group": "R3m", "property": "relaxed structure and formation energy", "method": {"name": "r²SCAN", "program": "dft", "known_error": "On oxides and halides in our tests, it missed measured formation enthalpies by 0.07 eV per atom and volumes by 1% on average. Its competing phases and elements may have used any of our builds. Put on one zero, their energies agreed within 0.13 meV per atom in nine of ten, but about one magnetic run in fifty ended in another state."}, "notes": ["A learned potential took the relaxation's first steps, and DFT finished it. No distortion of lower symmetry was looked for, except any that an order of spins or orbitals brings, so the crystal may be unstable against one.", "The hull is built from a list of measured and predicted phases of these elements, in the same method. Most of those were relaxed by a learned potential and then loosely by DFT, which in a few left the potential's cell as it was.", "A label such as In1 counts that element's sites, in the structure's order.", "The formation energy is relative to fcc Sr (ferromagnetic in r²SCAN, unlike the real metal; the moments lower that metal by about 8 meV per Sr atom), fcc Ca, tetragonal In and O₂ molecules.", "Our list of phases has no other structure of this formula, so none was compared.", "The gap of an oxide of Zn, Cd, In or tetravalent Sn in r²SCAN is often half the real one."], "values": {"formation_energy_eV_per_atom": -2.149, "energy_above_hull_meV_per_atom": 104, "cohesive_energy_eV_per_atom": 4.73, "band_gap_eV": 1.26, "gap_is_direct": false, "least_direct_gap_eV": 1.37, "density_g_per_cm3": 5.78, "volume_Å3_per_atom": 14.67, "magnetic_order": "none", "dimensions_of_bonding": 3, "is_polar": true, "nearest_neighbours_Å": {"In–O": 2.12, "Ca–O": 2.27, "Sr–O": 2.29}, "neighbours": {"Sr": "4 O (3 at 2.29 and 1 at 2.33 Å) [SrO₄ tetrahedron]", "Ca": "6 O (3 at 2.27 and 3 at 2.37 Å) [CaO₆ octahedron, angles 80 to 98°]", "In1": "4 O (3 at 2.12 and 1 at 2.21 Å) [InO₄ tetrahedron]", "In2": "6 O at 2.12 to 2.33 Å [InO₆ octahedron, angles 82 to 96°]", "O1": "3 In at 2.18 Å and 1 Sr at 2.33 Å", "O2": "4 In (1 at 2.21 and 3 at 2.33 Å)", "O3": "3 In (1 at 2.12 and 2 at 2.25 Å) and 1 Ca at 2.37 Å", "O4": "2 In at 2.12 Å, 1 Ca at 2.27 Å and 1 Sr at 2.29 Å"}, "shortest_distances_of_other_pairs_Å": {"In–In": 3.24, "Ca–In": 3.27, "Sr–In": 3.85, "Sr–Ca": 3.88}, "lowest_mixture_of_other_formulas": [{"formula": "CaIn2O4", "space_group": "Pnma", "share_of_atoms": 0.5, "formation_energy_eV_per_atom": -2.264, "structure_is_by_analogy": true}, {"formula": "SrIn2O4", "space_group": "Pnma", "share_of_atoms": 0.5, "formation_energy_eV_per_atom": -2.242, "structure_is_from": "the Materials Project"}], "energy_above_that_mixture_meV_per_atom": 104}, "structure": {"cell": {"a": 6.607, "c": 16.298}, "sites": [["Sr", "3a", 0, 0, 0], ["Ca", "3a", 0, 0, 0.3765], ["In", "3a", 0, 0, 0.7591], ["In", "9b", 0.1633, 0.8367, 0.2121], ["O", "3a", 0, 0, 0.1429], ["O", "3a", 0, 0, 0.6235], ["O", "9b", 0.1592, 0.8408, 0.4697], ["O", "9b", 0.1865, 0.8135, 0.9494]], "relaxed_in": "r²SCAN", "before_relaxation": {"source": "a calculated one from the Alexandria database", "space_group": "R3m", "cell": {"a": 6.696, "c": 16.483}, "sites": [["Sr", "3a", 0, 0, 0], ["Ca", "3a", 0, 0, 0.3771], ["In", "3a", 0, 0, 0.7601], ["In", "9b", 0.1627, 0.8373, 0.2127], ["O", "3a", 0, 0, 0.1428], ["O", "3a", 0, 0, 0.6238], ["O", "9b", 0.1588, 0.8412, 0.4699], ["O", "9b", 0.1863, 0.8137, 0.9506]]}}, "notes_on_the_results": {"notes": ["Through its 4 O, Sr shares corners with 3 Ca and 9 In. Through its 6 O, Ca shares edges with 6 In, and corners with 3 Sr and 3 In. Through its 4 O, In1 shares corners with 3 Ca and 9 In (In–O–In 123°). Through its 6 O, In2 shares edges with 2 Ca and 4 In, and corners with 3 Sr and 3 In (In–O–In 123°).", "No moments survive from a start with parallel spins.", "The band gap is indirect, from the zone-boundary point k = (0, 0.5, 1) to Γ. The least direct gap lies at Γ. Here k is in the reciprocal axes of the conventional cell."]}, "run_times": {"relaxation_and_ground_state": ["The learned potential PET-MAD, first guess at the structure, which DFT may not use (14 atoms): 15 s on 4 vCPUs (AMD EPYC).", "r²SCAN single point, 2 runs (14 atoms): 19 s (4×4×4 k-mesh, spin-polarised) and 19 s (6×6×6 k-mesh) on 4 vCPUs (AMD EPYC).", "r²SCAN relaxation (14 atoms, 4×4×4 k-mesh, 5 steps): 18 s on 4 vCPUs (AMD EPYC).", "r²SCAN single point with band energies, 2 runs (14 atoms, 4×4×4 k-mesh): 13 s (bands at 8 k-points) and 23 s (bands at 50 k-points) on 4 vCPUs (AMD EPYC).", "Together these used 7.1 vCPU-minutes."]}}